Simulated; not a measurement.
{"series": "Exchange of hydroxide, oxide or water for HF, to give Zr(IV) with n × fluoride, at a net charge of +2", "what_changes": "the number of ligands, n", "about": "These values are gathered from the members' own records, and the series may have further members that aren't given here. A pair of members is compared in the methods that have both. The methods disagree on it if two put it in opposite orders, each by more than any stated margin, and it's otherwise too close to tell if one is within that margin. Signs are counted likewise. A percentage is null where the mean size is within the margin. Agreement between methods doesn't show that they're right.", "quantities": [{"quantity": "log₁₀ K of exchange, with 12 outer waters", "methods_and_checks": ["Single points in def2-TZVPD and SMD water, with any CCSD(T) in a local approximation (DLPNO) and near its basis limit, on B3LYP-D4's structures and vibrations of the lowest forms that a learned potential proposed, at 25 °C. Any CCSD(T) has ωB97M-V's outer waters. All methods share their arrangements, which scatter by about 6 kJ/mol a solute, so small differences between members may be chance. We found too few measured constants of this sort to check it. As a rough guide, this is the check of our binding constants. Against 553 binding constants that were measured, or follow from measured constants, ωB97M-V's values with 12 outer waters were 2.5 powers of ten off on average (50% of their mean size), with a mean error of +1.8."], "members": [{"member": "n = 1", "note": "[Zr(OH)₂(H₂O)₆]²⁺ + HF ⇌ [ZrF(OH)(H₂O)₆]²⁺ + H₂O.", "ωB97M-V": 7.0, "PBE0-D3(BJ)": 6.9, "r²SCAN-D4": 6.3, "CCSD(T)": 6.7}, {"member": "n = 2", "note": "[ZrF(OH)(H₂O)₆]²⁺ + HF ⇌ [ZrF₂(H₂O)₆]²⁺ + H₂O.", "ωB97M-V": 8.6, "PBE0-D3(BJ)": 7.7, "r²SCAN-D4": 6.8, "CCSD(T)": 8.2}], "agreement": {"margin": 0.5, "all methods": {"on_each_member's_sign": {"agree": 2, "disagree": 0}, "on_each_pair's_order": {"agree": 0, "disagree": 0, "too_close_to_tell": 1}}, "PBE0-D3(BJ) against ωB97M-V": {"on_each_member's_sign": {"agree": 2, "disagree": 0}, "on_each_pair's_order": {"agree": 1, "disagree": 0}, "mean_difference": -0.5, "mean_absolute_difference_as_percent_of_the_mean_size": 6.4, "mean_absolute_difference_in_changes_between_members_as_percent_of_their_mean_size": 50.0}, "r²SCAN-D4 against ωB97M-V": {"on_each_member's_sign": {"agree": 2, "disagree": 0}, "on_each_pair's_order": {"agree": 0, "disagree": 0, "too_close_to_tell": 1}, "mean_difference": -1.25, "mean_absolute_difference_as_percent_of_the_mean_size": 16.0, "mean_absolute_difference_in_changes_between_members_as_percent_of_their_mean_size": 68.8}, "CCSD(T) against ωB97M-V": {"on_each_member's_sign": {"agree": 2, "disagree": 0}, "on_each_pair's_order": {"agree": 1, "disagree": 0}, "mean_difference": -0.35, "mean_absolute_difference_as_percent_of_the_mean_size": 4.5, "mean_absolute_difference_in_changes_between_members_as_percent_of_their_mean_size": 6.3}}}, {"quantity": "log₁₀ K of exchange, with no outer waters", "methods_and_checks": ["Single points in def2-TZVPD and SMD water, with any CCSD(T) in a local approximation (DLPNO) and near its basis limit, on B3LYP-D4's structures and vibrations of the lowest forms that a learned potential proposed, at 25 °C. Each species' form was chosen by ωB97M-V, allowing for outer waters, and so needn't be its lowest without them, or in another method. We found too few measured constants of this sort to check it. As a rough guide, this is the check of our binding constants. Against 553 binding constants that were measured, or follow from measured constants, ωB97M-V's values with no outer waters were 9.3 powers of ten off on average (185% of their mean size), with a mean error of +9.3."], "members": [{"member": "n = 1", "note": "[Zr(OH)₂(H₂O)₆]²⁺ + HF ⇌ [ZrF(OH)(H₂O)₆]²⁺ + H₂O.", "ωB97M-V": 10.2, "PBE0-D3(BJ)": 9.9, "r²SCAN-D4": 10.5, "LC-ωPBE-D3(BJ)": 10.8, "CCSD(T)": 10.0}, {"member": "n = 2", "note": "[ZrF(OH)(H₂O)₆]²⁺ + HF ⇌ [ZrF₂(H₂O)₆]²⁺ + H₂O.", "ωB97M-V": 9.5, "PBE0-D3(BJ)": 9.2, "r²SCAN-D4": 9.8, "LC-ωPBE-D3(BJ)": 10.0, "CCSD(T)": 9.1}], "agreement": {"margin": 0.5, "all methods": {"on_each_member's_sign": {"agree": 2, "disagree": 0}, "on_each_pair's_order": {"agree": 1, "disagree": 0}}, "PBE0-D3(BJ) against ωB97M-V": {"on_each_member's_sign": {"agree": 2, "disagree": 0}, "on_each_pair's_order": {"agree": 1, "disagree": 0}, "mean_difference": -0.3, "mean_absolute_difference_as_percent_of_the_mean_size": 3.0, "mean_absolute_difference_in_changes_between_members_as_percent_of_their_mean_size": 0.0}, "r²SCAN-D4 against ωB97M-V": {"on_each_member's_sign": {"agree": 2, "disagree": 0}, "on_each_pair's_order": {"agree": 1, "disagree": 0}, "mean_difference": 0.3, "mean_absolute_difference_as_percent_of_the_mean_size": 3.0, "mean_absolute_difference_in_changes_between_members_as_percent_of_their_mean_size": 0.0}, "LC-ωPBE-D3(BJ) against ωB97M-V": {"on_each_member's_sign": {"agree": 2, "disagree": 0}, "on_each_pair's_order": {"agree": 1, "disagree": 0}, "mean_difference": 0.55, "mean_absolute_difference_as_percent_of_the_mean_size": 5.6, "mean_absolute_difference_in_changes_between_members_as_percent_of_their_mean_size": 14.3}, "CCSD(T) against ωB97M-V": {"on_each_member's_sign": {"agree": 2, "disagree": 0}, "on_each_pair's_order": {"agree": 1, "disagree": 0}, "mean_difference": -0.3, "mean_absolute_difference_as_percent_of_the_mean_size": 3.0, "mean_absolute_difference_in_changes_between_members_as_percent_of_their_mean_size": 28.6}}}, {"quantity": "the product's shortest bond from the centre to that ligand, in Å", "methods_and_checks": ["B3LYP-D4 in C-PCM water, with no outer waters. Each species' form was chosen by ωB97M-V, allowing for outer waters, and so needn't be its lowest without them, or in another method."], "members": [{"member": "n = 1", "note": "In [ZrF(OH)(H₂O)₆]²⁺.", "B3LYP-D4": 1.977}, {"member": "n = 2", "note": "In [ZrF₂(H₂O)₆]²⁺.", "B3LYP-D4": 1.966}]}]}